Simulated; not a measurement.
{"formula": "Sr3ThS7", "space_group": "Imm2", "property": "relaxed structure and formation energy", "method": {"name": "r²SCAN+rVV10", "program": "our DFT code"}, "notes": ["A learned potential took the relaxation's first steps, and DFT finished it. No distortion of lower symmetry was looked for, except any that an order of spins or orbitals brings, so the crystal may be unstable against one.", "The values with spin–orbit coupling rest on a further run, with no atom moved. All the others leave it out. In our tests on ThN and ThTe, the coupling raised the formation energy by 0.01 eV per atom in our DFT code, but by 0.06 and 0.03 in VASP.", "The hull is built from a list of measured and predicted phases of these elements, in the same method. Most of those were relaxed by a learned potential and then loosely by DFT, which in a few left the potential's cell as it was.", "In our tests the cohesive energies of Th to Cm missed by up to 1 eV per atom.", "A label such as Sr1 counts that element's sites, in the structure's order.", "The formation energy is relative to fcc Sr (ferromagnetic in r²SCAN+rVV10, unlike the real metal; the moments lower that metal by about 8 meV per Sr atom), fcc Th and orthorhombic S₈.", "Our list of phases has no other structure of this formula, so none was compared.", "Thorium has no stable isotope, so this crystal is radioactive.", "The gap in r²SCAN+rVV10 is typically 20 to 30% too narrow, by our tests."], "structure": {"cell": {"a": 5.477, "b": 11.603, "c": 8.853}, "sites": [["Sr", "2a", 0, 0, 0], ["Sr", "4d", 0, 0.2625, 0.2959], ["Th", "2b", 0, 0.5, 0.9072], ["S", "2a", 0, 0, 0.3404], ["S", "4c", 0.3083, 0, 0.7114], ["S", "4d", 0, 0.2616, 0.9508], ["S", "4d", 0, 0.4097, 0.6006]], "relaxed_in": "r²SCAN+rVV10", "before_relaxation": {"source": "a calculated one, made by putting other elements into a structure from the Materials Project or the Crystallography Open Database and relaxing it with the learned potential PET-OMat", "space_group": "Imm2", "cell": {"a": 5.532, "b": 11.693, "c": 8.948}, "sites": [["Sr", "2a", 0, 0, 0], ["Sr", "4d", 0, 0.2624, 0.295], ["Th", "2b", 0, 0.5, 0.908], ["S", "2a", 0, 0, 0.3395], ["S", "4c", 0.3095, 0, 0.7102], ["S", "4d", 0, 0.2628, 0.951], ["S", "4d", 0, 0.4106, 0.6022]]}}, "values": {"formation_energy_eV_per_atom": -1.994, "energy_above_hull_meV_per_atom": 13, "cohesive_energy_eV_per_atom": 5.06, "band_gap_eV": 1.76, "gap_is_direct": false, "least_direct_gap_eV": 1.78, "density_g_per_cm3": 4.25, "volume_Å3_per_atom": 25.58, "magnetic_order": "none", "formation_energy_with_spin_orbit_eV_per_atom": -1.993, "band_gap_with_spin_orbit_eV": 1.75, "least_direct_gap_with_spin_orbit_eV": 1.77, "dimensions_of_bonding": 3, "is_polar": true, "nearest_neighbours_Å": {"S–S": 2.09, "Th–S": 2.79, "Sr–S": 3.01}, "neighbours": {"Sr1": "9 S (1 at 3.01, 6 at 3.06 and 2 at 3.07 Å)", "Sr2": "9 S (7 at 3.04 to 3.19 and 2 at 3.81 Å)", "Th": "8 S at 2.79 to 2.91 Å", "S1": "2 Th at 2.80 Å and 3 Sr (1 at 3.01 and 2 at 3.07 Å)", "S2": "1 S at 2.10 Å, 1 Th at 2.89 Å and 3 Sr (2 at 3.04 and 1 at 3.06 Å)", "S3": "1 Th at 2.79 Å and 4 Sr (1 at 3.06, 1 at 3.07 and 2 at 3.08 Å)", "S4": "1 S at 2.09 Å, 1 Th at 2.91 Å and 5 Sr (2 at 3.06, 1 at 3.19 and 2 at 3.81 Å)"}, "lowest_mixture_of_other_formulas": [{"formula": "SrS", "space_group": "Fm-3m", "share_of_atoms": 0.545, "formation_energy_eV_per_atom": -2.489, "structure_is_from": "the Materials Project"}, {"formula": "Th2S5", "space_group": "Pbcn", "share_of_atoms": 0.318, "formation_energy_eV_per_atom": -2.041, "structure_is_from": "the Materials Project"}, {"formula": "S", "share_of_atoms": 0.136}], "energy_above_that_mixture_meV_per_atom": 13}, "notes_on_the_results": {"notes": ["Through its 9 S, Sr1 shares faces with 6 Sr and 2 Th, edges with 2 Sr, and corners with 4 Sr and 4 Th. Through its 9 S, Sr2 shares faces with 3 Sr and 3 Th, edges with 7 Sr, and corners with 3 Sr and 1 Th. Through its 8 S, Th shares faces with 8 Sr, and corners with 6 Sr and 2 Th.", "No moments survive from a start with parallel spins.", "The band gap is indirect, from a point near k = (0.5, 0, 0) to the zone-boundary point k = (0.5, 0.5, 0). At their nearest, the two edges' k-points lie 0.27 Å⁻¹ apart. The least direct gap lies at a point near k = (0.5, 0, 0). Here k is in the reciprocal axes of the conventional cell."], "on_the_method": {"known_error": "On compounds with a large volume per atom in our tests, it missed measured formation enthalpies by 0.06 eV per atom and volumes by 1.7% on average. Its competing phases and elements may have used any of our builds. Put on one zero, their energies agreed within 0.13 meV per atom in nine of ten, but about one magnetic run in fifty ended in another state."}}, "run_times": {"relaxation_and_ground_state": ["The learned potential PET-MAD, first guess at the structure, which DFT may not use (11 atoms): 15 s on 4 vCPUs (AMD EPYC).", "Our DFT code, r²SCAN+rVV10 single point, 3 runs (11 atoms): from 12 s (24 k-points) to 20 s (192 k-points) on 4 vCPUs (Intel Xeon), summing to 51 s.", "Our DFT code, r²SCAN+rVV10 relaxation (11 atoms, 32 k-points, 5 steps): 17 s on 4 vCPUs (Intel Xeon).", "Our DFT code, r²SCAN+rVV10 single point with band energies (11 atoms, 45 k-points, bands at 56 k-points): 11 s on 16 vCPUs (Intel Xeon).", "Our DFT code, r²SCAN+rVV10 single point with band energies (11 atoms, 45 k-points, bands at 28 k-points): 27 s on 4 vCPUs (Intel Xeon).", "Our DFT code, r²SCAN+rVV10+SOC single point with band energies (11 atoms, 24 k-points, bands at 10 k-points): 9 s on 16 vCPUs (Intel Xeon).", "Together these used 13 vCPU-minutes."]}}